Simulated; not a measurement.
{"formula": "NbPt6Sn", "space_group": "P4/mmm", "property": "Mössbauer parameters", "of": {"nucleus": "119Sn"}, "method": {"name": "r²SCAN", "program": "dft", "known_error": "In our tests its isomer shifts missed 27 measured ones by 0.12 mm/s on average, and its splittings were typically a quarter off, and too large for tin(II)."}, "notes": ["The parameters are for atoms at rest. Velocities are for the γ ray of 23.87 keV. The splitting has the sign of eQVzz, for the excited level's tabulated quadrupole moment Q of −132 mb (Stone, IAEA, INDC(NDS)-0833, 2021).", "The isomer shift is against CaSnO₃ or SnO₂, from the density at the nucleus by a straight line that is fitted to the measured shifts of 27 sites. How well it ranks similar crystals hasn't been tested.", "Spin–orbit coupling is left out, which can move the gradients at and beside Pt and Sn. In our tests it moved some heavy elements' by next to nothing, and Bi's in Bi₂Se₃ by over half."], "values": {"sites": {"Sn": {"isomer_shift_mm_per_s": 1.36, "quadrupole_splitting_mm_per_s": -0.13, "Vzz_1e21_V_per_m2": 1.52, "asymmetry": 0, "Vzz_axis": "along c"}}}, "structure": {"cell": {"a": 3.993, "c": 8.05}, "sites": [["Nb", "1a", 0, 0, 0], ["Pt", "1c", 0.5, 0.5, 0], ["Pt", "1d", 0.5, 0.5, 0.5], ["Pt", "4i", 0, 0.5, 0.2383], ["Sn", "1b", 0, 0, 0.5]], "relaxed_in": "r²SCAN", "starting_structure": "a calculated one from the Alexandria database"}, "ground_state": {"method": "r²SCAN", "program": "dft", "energy_above_hull_meV_per_atom": 35, "magnetic_order": "none"}, "notes_on_the_results": {"notes": ["By Löwdin's projections, Sn's valence shell holds 1.43 s and 2.74 p electrons, of which the p orbital along the axis of Vzz holds 0.93 electrons, and the two across it 0.91 each on average. These counts move charge from anions to cations, so they compare only between sites with like neighbours, and to about 0.03 electron. In our tests an imbalance of under 0.2 electron followed the gradient poorly. In a few test crystals an s electron was worth about +3.6 mm/s of shift, and a p electron −0.4."]}, "run_times": {"this_property": ["r²SCAN single point with electric field gradients (8 atoms, 3,072 k-points): 16 s on 16 vCPUs (AMD EPYC).", "r²SCAN single point with electric field gradients (8 atoms, 1,440 k-points): 29 s on 4 vCPUs (AMD EPYC).", "r²SCAN single point (8 atoms, 648 k-points): 23 s on 4 vCPUs (AMD EPYC).", "Together these used 7.7 vCPU-minutes."]}}